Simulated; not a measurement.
{"formula": "C18H17N3O2", "space_group": "P-1", "property": "orbital make-up of the electronic states", "method": {"name": "r²SCAN+rVV10, with Löwdin's projections of the states", "program": "our DFT code", "known_error": "In our tests on 61 crystals, our DFT code and VASP agreed within 0.05 eV on a centre and 1 point on a share nine times in ten, but another choice of orbitals often changes a share by 10 to 60% of itself, and typically moves a centre by 0.1 eV, or by 0.3 for an early metal's d and 0.7 for a metal's p."}, "notes": ["Our DFT code projects the states on free atoms' orbitals, made orthogonal by Löwdin's method, and our own script averages over energy, so counts and shares are approximate.", "A shell's centre is the mean energy of the middle 80% of its filled states, over all its element's atoms, and its marks are the means around their 10% and 90% points. Its count includes its share of the bonds, so a formally empty shell has one too.", "What a shell has below the lowest energy that is counted, as in the 2s bands of N, O and F, is left out, so its count can be short.", "Energies are from the valence-band top, and states are counted down to −12 eV. A shell may have gaps between its marks, so its centre is a mean and needn't be a level. Weight in a distant band can pull a mark far out, and the centre too.", "The shares of the highest filled and the lowest empty state are means over any states that are degenerate with them. Those within 0.3 eV can differ, since a flatter band nearby can outweigh that state.", "The rest of the states lies in shells that aren't named, such as most elements' outer s, or in no orbital, as between the atoms.", "The remaining notes are on the crystal's structure and ground state.", "In a crystal of molecules, the gap in r²SCAN+rVV10 was typically 35 to 45% narrower than by G₀W₀ in our tests."], "structure": {"cell": {"a": 9.073, "b": 9.4, "c": 10.033, "alpha": 104.61, "beta": 94.28, "gamma": 112.78}, "sites": [["C", "2i", -0.0131, 0.35, 0.1862], ["C", "2i", 0.0714, 0.8996, 0.2466], ["C", "2i", 0.0659, 0.5158, 0.2894], ["C", "2i", 0.0908, 0.0518, 0.325], ["C", "2i", 0.1132, 0.6489, 0.2214], ["C", "2i", 0.142, 0.8143, 0.3039], ["C", "2i", 0.1758, 0.7712, 0.8179], ["C", "2i", 0.1803, 0.1171, 0.4615], ["C", "2i", 0.2228, 0.9335, 0.8961], ["C", "2i", 0.2417, 0.4571, 0.1485], ["C", "2i", 0.2358, 0.8853, 0.4401], ["C", "2i", 0.2829, 0.729, 0.7407], ["C", "2i", 0.2547, 0.0365, 0.5201], ["C", "2i", 0.3039, 0.5154, 0.027], ["C", "2i", 0.3551, 0.3991, 0.2156], ["C", "2i", 0.3728, 0.0507, 0.8951], ["C", "2i", 0.4338, 0.8477, 0.7408], ["C", "2i", 0.4786, 1.0087, 0.8171], ["H", "2i", 0.0005, 0.8447, 0.1403], ["H", "2i", 0.0358, 0.1188, 0.2833], ["H", "2i", 0.0453, 0.5413, 0.3961], ["H", "2i", 0.0595, 0.6128, 0.111], ["H", "2i", 0.1394, 0.9658, 0.9556], ["H", "2i", 0.2481, 0.6037, 0.6806], ["H", "2i", 0.2291, 0.565, 0.9819], ["H", "2i", 0.2934, 0.8203, 0.4824], ["H", "2i", 0.3036, 0.4148, 0.9439], ["H", "2i", 0.3248, 0.0918, 0.6261], ["H", "2i", 0.3157, 0.3727, 0.3102], ["H", "2i", 0.3502, 0.2885, 0.1431], ["H", "2i", 0.4082, 0.1756, 0.9558], ["H", "2i", 0.4283, 0.6086, 0.0635], ["H", "2i", 0.4045, 0.8987, 0.1838], ["H", "2i", 0.48, 0.492, 0.2434], ["H", "2i", 0.5163, 0.8148, 0.6803], ["O", "2i", 0.137, 0.3479, 0.4895], ["O", "2i", 0.2547, 0.3211, 0.6715], ["N", "2i", 0.0798, 0.3214, 0.1028], ["N", "2i", 0.192, 0.2721, 0.5464], ["N", "2i", 0.2306, 0.5883, 0.2626]], "relaxed_in": "r²SCAN+rVV10", "starting_structure": "a measured one from the Crystallography Open Database"}, "values": {"filled_shells": {"C 2p": {"electrons_per_atom": 2.8, "centre_eV": -4.65, "lower_mark_eV": -9.3, "upper_mark_eV": -1.1}, "H 1s": {"electrons_per_atom": 0.7, "centre_eV": -5.3, "lower_mark_eV": -9.7, "upper_mark_eV": -2.9}, "O 2p": {"electrons_per_atom": 4.4, "centre_eV": -3.64, "lower_mark_eV": -8.4, "upper_mark_eV": -1.4}, "N 2p": {"electrons_per_atom": 3.0, "centre_eV": -4.26, "lower_mark_eV": -8.9, "upper_mark_eV": -0.3}}, "shares_within_0.3_eV_of_the_valence_band_top_percent": {"N 2p": 49, "C 2p": 41, "H 1s": 2, "O 2p": 2, "the rest": 6}, "shares_within_0.3_eV_of_the_conduction_band_bottom_percent": {"O 2p": 40, "C 2p": 30, "N 2p": 27, "the rest": 3}, "shares_of_the_highest_filled_state_percent": {"N 2p": 48, "C 2p": 42, "O 2p": 2, "H 1s": 2, "the rest": 6}, "shares_of_the_lowest_empty_state_percent": {"O 2p": 40, "C 2p": 31, "N 2p": 26, "H 1s": 1, "the rest": 3}}, "ground_state": {"method": "r²SCAN+rVV10", "program": "our DFT code", "energy_above_hull_meV_per_atom": 288, "magnetic_order": "none"}, "notes_on_the_results": {"notes": ["The remaining notes are on the crystal's structure and ground state.", "Its volume ends 7% smaller than in the measured structure from which it began. The calculation leaves out thermal and zero-point expansion."]}, "run_times": {"this_property": ["Our DFT code, r²SCAN+rVV10 single point with density of states (80 atoms, 3×3×3 k-mesh, 294-point k-mesh for the density of states): 5.5 min on 16 vCPUs (Intel Xeon)."]}}